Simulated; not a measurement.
{"formula": "BaGd2PtO5", "space_group": "P4/mbm", "property": "band gap and magnetic moments under pressure", "method": {"name": "r²SCAN, from cells of slightly less and more volume with the shape and atoms relaxed, at 0 K", "program": "dft", "known_error": "In our tests of r²SCAN on nine mostly stiff crystals without moments, the gap's dE/d ln V was on average 1.0 eV from the measured one and its dE/dP 7 meV per GPa, though a soft crystal's error per GPa can be many times that, and those tests say nothing of a magnet's slopes."}, "notes": ["The slopes leave out spin–orbit coupling, which can change them.", "The remaining notes are on the crystal's structure and ground state.", "The gap in r²SCAN is typically 20 to 30% too narrow, by our tests.", "With spin–orbit coupling a gap in r²SCAN is usually too narrow, so it needn't be nearer the real one than the gap without.", "r²SCAN can choose the wrong magnetic order, or give one to a crystal that really has none."], "caution": "Some of these results are doubtful; see the notes after them.", "values": {"gap_slope_with_pressure_meV_per_GPa": 5.2, "gap_slope_with_log_volume_eV": -0.74, "least_direct_gap_slope_with_log_volume_eV": -1.22, "log_moment_slope_with_log_volume": 0.02, "hydrostatic_bulk_modulus_GPa": 144}, "structure": {"cell": {"a": 6.626, "c": 5.904}, "sites": [["Ba", "2a", 0, 0, 0], ["Gd", "4h", 0.1743, 0.6743, 0.5], ["Pt", "2d", 0, 0.5, 0], ["O", "2b", 0, 0, 0.5], ["O", "8k", 0.3598, 0.8598, 0.2574]], "relaxed_in": "r²SCAN", "starting_structure": "a measured one from the Crystallography Open Database"}, "ground_state": {"method": "r²SCAN", "program": "dft", "energy_above_hull_meV_per_atom": 0, "band_gap_eV": 2.93, "band_gap_with_spin_orbit_eV": 2.74, "magnetic_order": "antiferromagnetic"}, "notes_on_the_results": {"notes": ["With 2% less and more volume (steps of 0.02 in ln V), and the shape and atoms relaxed, in the same magnetic order, the pressure changes by +3.00 and −2.75 GPa, which is a bulk modulus of 144 GPa. Each 1% of volume changes a by 0.36% and c by 0.28%.", "The r²SCAN gap changes by +14 meV when squeezed and by −15 meV when stretched, so dE/d ln V is −0.74 eV and dE/dP is 5.2 meV per GPa.", "The least direct gap changes by +24 meV when squeezed and by −25 meV when stretched, so its dE/d ln V is −1.22 eV and its dE/dP is 8.5 meV per GPa.", "The integral of the spin density's size, which is 1.57 μB per atom, changes by −0.04% when squeezed and by +0.04% when stretched, so d ln m/d ln V is 0.02.", "A slope of under 1 eV in the volume is within the method's error, so even its sign is unsure."]}, "run_times": {"this_property": ["r²SCAN relaxation in a fixed cell, 5 runs (18 atoms, 144 k-points, spin-polarised): from 31 s (1 step) to 93 s (5 steps) on 16 vCPUs (AMD EPYC), summing to 5.2 min.", "r²SCAN single point with band energies, 3 runs (18 atoms, 144 k-points, spin-polarised): from 26 s (bands at 71 k-points) to 59 s (bands at 40 k-points) on 16 vCPUs (AMD EPYC), summing to 2.4 min.", "Together these used 2.0 vCPU-hours."]}}